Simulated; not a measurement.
{"formula": "MoS2", "space_group": "P6_3/mmc", "property": "point defect", "of": {"defect": "interstitial Ta"}, "method": {"name": "r²SCAN+rVV10 supercell at one k-point, searched from several starting structures in PBEsol, corrected for its size, and set against HSE06's band edges", "program": "VASP 6.6.1, with our DFT code for the band edges and the permittivity, and pydefect 0.10.1 for the correction", "known_error": "Twenty-nine levels of Ti to Cu, nearly all in tetrahedral semiconductors, were 0.2 eV from measured ones on average, but both in gaps of over 3.5 eV were 0.8 too high; formation energies were 0.5 eV off for Schottky and Frenkel pairs, nearly all in halides, and a like calculation of neutral oxygen vacancies was 0.8 eV off; those tests had no 4d or 5d guest."}, "notes": ["Charges from +5 to −3 were calculated, in a supercell of 54 atoms whose images lie 9.5 Å apart. There, at one mean-value k-point, away from Γ, VASP relaxed 36 defect structures with PBEsol, and then, with r²SCAN+rVV10, the best at each charge that the defect held. A relaxation stops, often at its first step in the second functional, once it is predicted to gain under 4 meV more in the first or 8 meV in the second, and that gain is counted. One that runs out of steps may have up to 50 meV left. The size correction (after Kumagai and Oba) uses a static permittivity of 5.8 to 14.8 by axis.", "Each charge's spin was chosen at a k-point that splits degenerate levels, and in PBEsol unless another came close there, so a higher one may be the true one. Only its likeliest places were calculated, so a lower one may have been missed. Only the nearest neighbours are listed, so longer bonds may be left out.", "Spin–orbit coupling is left out, though it is strong in the 5d shell of Ta, so any level or spin that involves that shell is less sure."], "caution": "Some of these results are doubtful; see the notes after them.", "values": {"stable_charges": null, "transition_levels": null, "formation_energy_with_fermi_level_at_valence_band_top_eV": null, "formation_energy_with_fermi_level_in_mid_gap_eV": null}, "structure": {"cell": {"a": 3.173, "c": 12.435}, "sites": [["Mo", "2c", "1/3", "2/3", 0.25], ["S", "4f", "1/3", "2/3", 0.6249]], "relaxed_in": "r²SCAN+rVV10", "starting_structure": "a measured one from the Crystallography Open Database"}, "ground_state": {"method": "r²SCAN+rVV10", "program": "our DFT code", "energy_above_hull_meV_per_atom": 0, "magnetic_order": "none"}, "notes_on_the_results": {"notes": ["The band edges are HSE06's, by our DFT code, 1.5 eV apart. Aligned by the mean electrostatic potential, HSE06's valence-band top lies 0.28 eV below r²SCAN+rVV10's, and its conduction-band bottom 0.18 eV above r²SCAN+rVV10's, whose gap is 1.02 eV with the supercell's settings. Unless it is said below, a deep level stays put while those edges move, so its depth changes by that edge's shift.", "The defect's levels aren't settled, since at a charge of −1 and −3 the whole cell rearranged. Started from the same rearrangement, the perfect supercell gains nothing that matters in PBEsol, so the rearrangement is the defect's own, and reaches too far for this cell.", "The study goes on without counting those runs of the defect, so none of the numbers below is settled. As the Fermi level rises through the gap, the defect's charge goes from +4 to +3, then +2, then 0. (+4/+3) lies 0.08 eV above the valence-band top and 1.40 eV below the conduction-band bottom. (+3/+2) lies 0.55 eV above the valence-band top and 0.92 eV below the conduction-band bottom. (+2/0) lies 1.13 eV above the valence-band top and 0.34 eV below the conduction-band bottom. It takes more than one electron at once (negative U), and there the charge +1 lies 0.13 eV higher.", "At a charge of +3, with two unpaired electrons and 62% of the atoms' spin on one Ta, it has 6 S at 2.45 to 2.48 Å. At a charge of +2, with three unpaired electrons and 58% of the atoms' spin on one Ta, it has 6 S at 2.47 Å. At a charge of +4, with one unpaired electron and 65% of the atoms' spin on one Ta, it has 6 S at 2.42 to 2.45 Å. At a charge of 0, with one unpaired electron and 67% of the atoms' spin on three Mo and one Ta, it has 4 S at 2.25 to 2.58 Å.", "Formation energy, not settled: 4.38 eV with the Fermi level in mid-gap (2.28 eV at the valence-band top and 5.16 eV at the conduction-band bottom), under the conditions of growth that favour the defect most, with a chemical potential, counted from the element at 0 K, of −0.98 eV for Ta, in equilibrium with elemental Mo and solid Ta₄MoS₈ (structure by analogy).", "At a charge of +3 the defect can capture an electron from the conduction-band bottom, which frees 0.92 eV. Its luminescence isn't settled, since its levels aren't, so these numbers are only for information. The atoms then move, by 2.9 amu^½ Å in mass-weighted distance, and give 0.13 eV to phonons, so the emission peaks at 0.79 eV. By the forces that set off that motion, the phonons' mean energy is 22 meV, and so the Huang–Rhys factor is 6.1. That makes the band 0.13 eV wide at half its height in the cold, and 0.20 eV at 300 K. The two states' parabolas cross 1.2 eV up, which is the classical barrier to capture without light. Any error in HSE06's gap passes into these energies.", "At a charge of −1 and −3 at least one starting structure didn't settle, or rearranged the whole cell, and is left out. Where Ta has a partly filled d or f shell, its levels are less sure, since r²SCAN misplaces such a shell. That near the valence-band top, and at so high a charge, (+4/+3) may not lie in the gap at all, given the error of the correction for the cell's size.", "These further numbers aren't settled. Another state at a charge of −1 isn't counted, since the whole cell rearranged. If it is counted, then by r²SCAN+rVV10's own states, at +5, +4, +3, +2, +1, 0, −1, −2 and −3, (+2/−1) lies 0.74 eV above the valence-band top. A carrier in a wide orbital is counted from its band edge there, and moves with it from r²SCAN to HSE06. The energy of so spread an electron depends on the cell. At its one k-point, the perfect crystal's lowest empty level lies 0.30 eV above the conduction-band bottom.", "No functional gave this defect settled charges or levels, so there are none to compare.", "Across a series of dopants between the atoms in this crystal, r²SCAN+rVV10 and HSE06 mostly agree on the trend of the levels that both give as values. Among 18 dopants, 64 pairs of those levels have the same charges and lie at least 5% of the gap apart in some functional, and both put 55 of these pairs in the same order. That leaves out any level that one of them doesn't settle, on which they may agree less. On whether a dopant can turn positive, negative, both or neither anywhere in the gap, they agree for 22 of the 23 whose stable charges both give. DD-RSH-CAM has too few of those levels to be compared.", "The remaining notes are on the crystal's structure and ground state.", "At its size, the gap in r²SCAN+rVV10 is typically 20 to 40% too narrow, by our tests, and can be under half the real one."]}, "run_times": {"this_property": ["Our DFT code, r²SCAN single point, 2 runs (6 atoms): 4 s (98 k-points) and 9 s (432 k-points) on 4 vCPUs (Intel Xeon).", "Our DFT code, r²SCAN single point with band energies, 4 runs (6 atoms): from 7 s (98 k-points, bands at 8 k-points) to 11 s (98 k-points, bands at 79 k-points) on 4 vCPUs (Intel Xeon), summing to 34 s.", "Our DFT code, HSE06 single point with band energies (6 atoms, 243 k-points, bands at 4 k-points): 47 s on 16 vCPUs (Intel Xeon).", "Our DFT code, r²SCAN DFPT Γ-point phonons, permittivity and Born charges with their ground state (6 atoms, 243 k-points, further k-points of its own for the field's response): 12 s on 16 vCPUs (Intel Xeon).", "pydefect, finite-size charge corrections, 49 runs: 2 to 4 s each on 4 vCPUs, summing to 2.1 min.", "Its runs, timed or not, include those on the perfect crystal, and any on an element, but not those behind its hull of competing phases."]}}